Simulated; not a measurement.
{"formula": "Ni5S4", "space_group": "I-42m", "property": "magnetic moments under pressure", "method": {"name": "r²SCAN, from cells of slightly less and more volume with the shape and atoms relaxed, at 0 K", "program": "dft", "known_error": "In our tests of r²SCAN on three strongly magnetic metals, the net moment's fall with pressure was within 12% of the measured one in two of them, but three times too small in YFe₂, and in 29 crystals whose d ln m/d ln V was 1 or more, another meta-GGA found no magnetic order in half, and typically differed by a factor of two in the rest."}, "caution": "Some of these results are doubtful; see the notes after them.", "values": {"log_moment_slope_with_log_volume": null, "hydrostatic_bulk_modulus_GPa": 118}, "structure": {"cell": {"a": 4.998, "c": 10.398}, "sites": [["Ni", "2a", 0, 0, 0], ["Ni", "4c", 0, 0.5, 0], ["Ni", "4e", 0, 0, 0.2347], ["S", "8i", 0.2349, 0.2349, 0.3724]], "relaxed_in": "r²SCAN", "starting_structure": "a calculated one from the Alexandria database"}, "ground_state": {"method": "r²SCAN", "program": "dft", "energy_above_hull_meV_per_atom": 62, "magnetic_order": "ferromagnetic", "kind_of_order_is_decided_in_this_method": false}, "notes_on_the_results": {"notes": ["With 2% less and more volume (steps of 0.02 in ln V), and the shape and atoms relaxed, in the same magnetic order, the pressure changes by +2.51 and −2.23 GPa, which is a bulk modulus of 118 GPa. Each 1% of volume changes a by 0.40% and c by 0.19%.", "The integral of the spin density's size, which is 0.14 μB per atom, changes by −10.29% when squeezed and by +19.02% when stretched. Those make no single slope, as where the spin state changes. The squeezed side alone gives a d ln m/d ln V of 5.15 and the stretched side 9.51, and neither counts as a result.", "The remaining notes are on the crystal's structure and ground state.", "The magnetic order is undecided, since the lowest states are too close to rank with confidence. DFT often gives a metal weak moments that the real one lacks, so this one's may not be real."]}, "run_times": {"this_property": ["r²SCAN relaxation in a fixed cell, 7 runs (9 atoms, 800 k-points, spin-polarised): from 18 s (1 step) to 51 s (4 steps) on 16 vCPUs (AMD EPYC), summing to 3.7 min."]}}